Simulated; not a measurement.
{"formula": "Li2CoW2O8", "space_group": "P-1", "property": "refractive index and optical absorption", "method": {"name": "r²SCAN+U by independent particles, moved to HSE06's gap, without excitons, local fields, phonons or spin–orbit coupling", "program": "dft", "known_error": "We have no test on magnets, and in our tests on 54 other crystals with direct gaps over 1.2 eV, it missed the refractive index measured below the gap by 3% on average."}, "notes": ["In a magnet one shift for all transitions is crude, and those within an ion's own shell, which colour many such crystals, are missing. If p, d or f levels of W form a band edge, spin–orbit coupling mixes them, which can brighten a weak or forbidden transition, though not one that parity forbids, and can shrink the spread between polarisations.", "The onsets share the error of HSE06's gap. In our tests on 44 magnetic insulators of 3d metals, HSE06 missed the measured gap, mostly an edge of absorption, by 0.7 eV on average, and was usually too wide.", "The remaining notes are on the crystal's structure and ground state.", "In our tests on oxides, the gap in r²SCAN with a U missed measured ones by 0.5 eV on average, and was about as often too wide as too narrow.", "r²SCAN+U can choose the wrong magnetic order, or give one to a crystal that really has none."], "structure": {"cell": {"a": 4.924, "b": 5.623, "c": 5.865, "alpha": 108.88, "beta": 91.54, "gamma": 115.61}, "sites": [["Li", "2i", 0.4692, 0.9301, 0.2549], ["Co", "1a", 0, 0, 0], ["W", "2i", 0.2366, 0.4657, 0.6658], ["O", "2i", 0.0137, 0.7522, 0.1922], ["O", "2i", 0.0507, 0.7215, 0.6663], ["O", "2i", 0.4571, 0.2769, 0.5432], ["O", "2i", 0.4697, 0.2414, 0.0781]], "relaxed_in": "r²SCAN+U (U = 2.3 eV on Co and 3 eV on W)", "starting_structure": "a measured one from the Crystallography Open Database"}, "values": {"refractive_index_at_long_wavelengths": 2.15, "electronic_permittivity": 4.63, "refractive_index_at_589_nm": 2.22, "refractive_index_at_589_nm_by_polarisation": {"at 35° from c": 2.15, "at 36° from a": 2.21, "at 60° from b": 2.29}, "birefringence_at_long_wavelengths": 0.129, "birefringence_at_589_nm": 0.148, "abbe_number": 24, "onset_of_direct_absorption_at_1_per_μm_eV": 4.25, "onset_above_band_gap_eV": 0.21, "onset_of_direct_absorption_at_10_per_μm_eV": 4.55, "direct_absorption_at_589_nm_per_μm": 0, "efficiency_of_an_ideal_solar_cell_0.5_μm_thick_by_direct_absorption_percent": 0.0}, "ground_state": {"method": "r²SCAN+U", "program": "dft", "energy_above_hull_meV_per_atom": 0, "magnetic_order": "antiferromagnetic"}, "notes_on_the_results": {"notes": ["Every transition is moved up by 0.75 eV, which makes the least direct gap 4.04 eV, as in HSE06. That is also its band gap.", "The transition across r²SCAN+U's least direct gap is forbidden or nearly so: its Kane energy 2|p|²/m is under 0.01 eV. The first transition at that point whose mean Kane energy is 1 eV or more lies 1.49 eV higher.", "Some polarisation reaches 1 per μm at 4.15 eV, and at 4.32 eV all of them do, a spread of 0.18 eV. The first polarisation lies at 36° from c and the last at 9° from a, 66° apart.", "Up to 11 eV, the mean ε₂, smoothed, has peaks of 6.5 at 6.5 eV and 4.7 at 10.3 eV."]}, "run_times": {"this_property": ["HSE06 single point with band energies (26 atoms, 24 k-points, bands at 4 k-points, spin-polarised): 57 s on 16 vCPUs (AMD EPYC).", "r²SCAN+U single point with independent-particle optics, 2 runs (26 atoms, 168 k-points, spin-polarised): 2.1 min (1 k-point for the optics, 68 empty bands) and 17 min (95 empty bands) on 16 vCPUs (AMD EPYC).", "Together these used 5.3 vCPU-hours."]}}